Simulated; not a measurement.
{"formula": "MgCdS2", "space_group": "R3m", "property": "electronic permittivity and Born charges", "method": {"name": "HSE06 perturbation theory, with the ions held, on the structure from r²SCAN", "program": "dft", "known_error": "In our tests of HSE06 on 19 crystals without moments, the electronic permittivity was typically 2% from the measured one, and at worst 35% too low."}, "notes": ["The indices and the reflectance, at normal incidence, hold well below the gap and above the vibrations, and the polarisability is by Clausius and Mossotti's relation. A single permittivity is a mean over directions, and the single index and the reflectance follow from the mean electronic permittivity. The principal indices are listed lowest first, and the birefringence is their spread.", "Tensors have x along a and y in the plane of a and b, and a Born tensor is that of the atom at its site's listed position, with a row for each direction of the field. An element's sites are numbered in the structure's order.", "The structure's stability wasn't tested in HSE06.", "The remaining notes are on the crystal's structure and ground state.", "The gap in r²SCAN is typically 20 to 30% too narrow, by our tests."], "caution": "Some of these results are doubtful; see the notes after them.", "structure": {"cell": {"a": 4.082, "c": 19.971}, "sites": [["Mg", "3a", 0, 0, 0], ["Cd", "3a", 0, 0, 0.4981], ["S", "3a", 0, 0, 0.3707], ["S", "3a", 0, 0, 0.8775]], "relaxed_in": "r²SCAN", "starting_structure": "a calculated one from the Alexandria database"}, "values": {"electronic_permittivity": 4.4, "refractive_index": 2.1, "principal_refractive_indices": [2.093, 2.1, 2.1], "birefringence": 0.007, "reflectance_below_the_gap": 0.126, "electronic_polarisability_Å3_per_formula_unit": 12.2, "electronic_permittivity_tensor": [[4.41, 0, 0], [0, 4.41, 0], [0, 0, 4.38]], "born_charges_e": [{"site": "Mg", "mean": 1.96, "tensor": [[1.91, 0, 0], [0, 1.91, 0], [0, 0, 2.08]]}, {"site": "Cd", "mean": 2.09, "tensor": [[2.14, 0, 0], [0, 2.14, 0], [0, 0, 1.98]]}, {"site": "S1", "mean": -1.95, "tensor": [[-1.91, 0, 0], [0, -1.91, 0], [0, 0, -2.03]]}, {"site": "S2", "mean": -2.1, "tensor": [[-2.14, 0, 0], [0, -2.14, 0], [0, 0, -2.02]]}]}, "ground_state": {"method": "r²SCAN", "program": "dft", "energy_above_hull_meV_per_atom": 20, "magnetic_order": "none"}, "notes_on_the_results": {"notes": ["Those differ slightly, which adds to the error of any difference between the runs, and can by itself fail a check.", "The field's first k-mesh was too coarse, so HSE06's response is from a finer one."]}, "run_times": {"this_property": ["HSE06 single point (4 atoms, 49 k-points): 8 s on 16 vCPUs (AMD EPYC).", "HSE06 DFPT permittivity and Born charges with their ground state (4 atoms, 49 k-points): 1.7 min on 16 vCPUs (AMD EPYC).", "HSE06 DFPT permittivity and Born charges with their ground state (4 atoms, 196 k-points, further k-points of its own for the field's response): 48 s on 16 vCPUs (AMD EPYC).", "Together these used 42 vCPU-minutes."]}}